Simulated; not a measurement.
{"formula": "MgAu7Ga2Bi2", "space_group": "C2/m", "property": "plasma frequency and Fermi velocity", "method": {"name": "r²SCAN", "program": "The DFT code and BoltzTraP2 26.3.1", "known_error": "In our tests on 28 metals, its plasma frequencies missed the measured ones by 13% in the median and were mostly too high, most of all in the magnets Fe and FeSn, at 1.7 and 2.6 times the measured."}, "notes": ["BoltzTraP2 interpolated the bands from 4974 irreducible k-points. The sums over the Fermi surface are at 300 K, without spin–orbit coupling. The plasma frequency is Drude's, unscreened. All electrons are taken to have one mean free path λ, which isn't calculated. Correlations that make electrons heavier are left out."], "values": {"plasma_frequency_eV": 5.75, "rms_fermi_velocity_1e5_m_per_s": 8.38, "resistivity_times_mean_free_path_1e-16_ohm_m2": 13.4, "lowest_plasma_frequency_eV": 3.88, "highest_plasma_frequency_eV": 6.59, "resistivity_times_mean_free_path_along_best_axis_1e-16_ohm_m2": 10.7, "resistivity_times_mean_free_path_along_worst_axis_1e-16_ohm_m2": 25.4}, "structure": {"cell": {"a": 5.916, "b": 5.872, "c": 14.544, "beta": 95.13}, "sites": [["Mg", "2a", 0, 0, 0], ["Au", "2b", 0, 0.5, 0], ["Au", "4i", 0.365, 0, 0.5795], ["Au", "8j", 0.2187, 0.2504, 0.8598], ["Ga", "4i", 0.4439, 0, 0.7509], ["Bi", "4i", 0.1234, 0, 0.3974]], "relaxed_in": "r²SCAN", "starting_structure": "a calculated one from the Alexandria database"}, "ground_state": {"method": "r²SCAN", "program": "dft", "energy_above_hull_meV_per_atom": 74, "magnetic_order": "none"}, "notes_on_the_results": {"notes": ["The plasma frequency is 6.59 eV at 2° from the normal to the bc plane, 6.38 along b and 3.88 at 2° from c, with a root mean square of 5.75. On their own k-mesh, these sums have 0.38 states per eV and atom at the Fermi level.", "The resistivity times λ is 10.7 × 10⁻¹⁶ Ω m² at 2° from a, 11.0 along b and 25.4 at 2° from the normal to the ab plane, with a harmonic mean of 13.4."]}, "run_times": {"this_property": ["r²SCAN single point with band energies, 15 runs (12 atoms, 192 k-points): from 20 s (bands at 82 k-points) to 93 s (bands at 891 k-points) on 16 vCPUs, summing to 16 min.", "BoltzTraP2, band interpolation and Boltzmann transport, 4 runs (12 atoms, 10 bands): from 10 s (82 irreducible k-points) to 24 s (1,783 irreducible k-points) on 4 vCPUs (AMD EPYC), summing to 62 s.", "BoltzTraP2, band interpolation and Boltzmann transport (12 atoms, 10 bands, 4,974 irreducible k-points): 54 s on 32 vCPUs (AMD EPYC).", "Together these used 4.7 vCPU-hours."]}}